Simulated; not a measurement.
{"property": "core-level binding energies and their shifts (XPS)", "surface": "bare monoclinic HfO₂(-111)", "species": "SF4 (sulfur tetrafluoride), after a reaction on the surface. It is split into F3S (bonded to the surface's Hf and O) and F (bonded to the surface's Hf). Within the adsorbate 1 S–F bond opened. Within the slab 1 Hf–O bond opened.", "structure_from": "r²SCAN+rVV10 in our DFT code relaxed it, after a search with a learned potential. That search was for the whole adsorbate and met this product on the way, so other products may lie lower, and the barrier to it wasn't calculated. In that functional it lies at -3.08 eV from the clean slab and the free adsorbate.", "series": ["Core levels of the products of the adsorption of fluorinating gases on bare monoclinic HfO₂(-111), changing the gas", "Core levels of the products of the adsorption of compounds of S on bare monoclinic HfO₂(-111), changing the ligands", "Core levels of the products of the adsorption of the compounds MF4 on bare monoclinic HfO₂(-111), changing the central atom M", "Core levels of the products of the adsorption of SF4 on bare oxides, changing the oxide", "Core levels of the products of the adsorption of SF4 on monoclinic HfO₂(-111), changing how the surface is ended"], "slab": "The slab was cut from the bulk crystal, with 3 trilayers, of which the lowest is held. Its back is bare and relaxed. Here its cell has 72 O, 36 Hf, S and 4 F in all, on 1.31 nm², which makes 0.76 of the added species per nm².", "definition": "A binding energy is the energy that takes one electron out of that atom's core shell, with the other electrons relaxed and the nuclei held, as in the main line of an X-ray photoelectron spectrum (XPS). It counts from the clean face's vacuum level, with the substrate's own lines held where they are on the clean face, as spectra are aligned in practice. A measured spectrum counts from the sample's Fermi level, and so lies several eV lower, so it's the distances between the lines here, the substrate's included, that compare with one. A shift is this line less the other, so that a positive one is a higher binding energy. Its initial-state part is the change in the depth of the shell's Kohn–Sham level without a hole, and its final-state part is the rest, which is negative where the hole is better screened. Satellites, multiplets and vibrations are left out.", "method": "Plane-wave PAW DFT in VASP 6.6.1, in r²SCAN, HSE06 and PBEsol, all on that one structure, with a cutoff of 450 eV, real-space projectors, Gaussian smearing of 0.05 eV, the Γ point, and the Coulomb kernel cut off across the vacuum. The PAW files are O, Hf_sv_GW, S_GW and F. Each energy is the difference of two self-consistent total energies, with and without the hole (ΔSCF). The hole is spherical and has no spin, and the rest of the core is frozen. The runs have no spin. The electron leaves the slab. Our own classical correction turns the thin slab, with a hole in every cell, into a thick solid with one hole. It treats the hole as a charge in a layered dielectric (after Komsa and Pasquarello, Phys. Rev. Lett. 110, 095505, 2013), whose permittivity is the slab's own answer to a field in r²SCAN. With a hole the bands' fillings are held, with few or no empty bands, so VASP's warnings of too few bands and of their order are expected. The energy is minimised until a step gains under 3 meV, or for at most 16 steps (twice, if those still gain over 30), in PBEsol from the ground state's orbitals, and then in each other functional from the last one's. That aims at the state which grows out of the ground state, though where the hole pulls an empty level down, electrons can drift into it. Charges are Bader's, from critic2, and count the hole's own. They're only a rough guide to a shift, since a hole makes its atom's basin swell, and the border between two atoms of one element moves easily. So a species' gain of Bader electrons overstates what the hole draws from the slab, most of all where its atom is bonded to the surface. A bond here is a distance within about 0.4 Å of the sum of two covalent radii.", "scale": "The calculation gives only differences, so each functional is made to match one measured line of each element, which no shift depends on: S 2p3/2 at 170.2 eV in H2S gas (as given by Jolly, 1980); F 1s at 694.31 eV in HF gas (as given by Beach, 1985); Hf 4f7/2 at 14.2 eV from the Fermi level in hafnium (as given by the X-Ray Data Booklet), with HSE06 made to match r²SCAN on HfCl4 gas instead; O 1s at 539.9 eV in H2O gas (as given by Ozaki et al., 2016). ", "known_errors": "Our lab check was on OH, water and small molecules on oxides, half of them on TiO₂. r²SCAN missed 14 measured shifts between two lines of one element in one sample by 0.30 eV on average, or 11% of their mean size (HSE06 by 0.31 eV and PBEsol by 0.29 eV), and by 1.1 at most, and had the right sign in 14 of the 14 of 0.2 eV or more. It missed 4 distances between lines of unlike elements by 0.34 eV on average, or 0.16% (HSE06 by 0.26 eV and PBEsol by 0.53 eV), and by 0.5 at most. That met our own marks. It had no case like this one, with such a species on this sort of substrate, so these values' errors may be larger. A transition metal's own line in a compound is less sure: r²SCAN missed 6 measured shifts of Ti, Cr, Fe and Co between gases by 0.45 eV on average, or 18% (HSE06 by 0.30 eV). The scale of Hf is set in a metallic crystal, and carries over to other materials less well. On such scales r²SCAN's binding energies of gases were off from measurements by -0.1 to +0.1 eV for Sn, -1.2 to -0.3 eV for Ti, -1.1 to -0.3 eV for Cr, +0.3 to +0.4 eV for Fe and +0.2 to +0.9 eV for Co (at most 0.3%), and no other element was tested. A distance between such a line and another element's has that error too, and shifts between like compounds should be surer. On the molecules by which we chose the PAW files, r²SCAN's shifts differed on average from those of all-electron PySCF, whose whole core relaxes, by 0.29 eV for S (6%; 6 molecules; 0.05 eV in the final-state part alone), 0.03 eV for F (3%; 8 molecules; 0.01 eV in the final-state part alone), 0.04 eV for Hf (2%; 3 molecules; 0.25 eV in the final-state part alone) and 0.03 eV for O (2%; 8 molecules; 0.05 eV in the final-state part alone). In tests on a few insulators and semiconductors, a line moved by 0.03 eV on average and 0.16 at most with the holes twice as far apart, at the same coverage (21 holes, in PBEsol); by 0.03 eV on average and 0.10 at most with a thicker slab (9 holes, in PBEsol); by 0.01 eV on average and 0.08 at most with a finer k-mesh (15 holes, in PBEsol); by 0.03 eV on average and 0.13 at most with a cutoff of 600 eV and exact projectors (9 holes, in r²SCAN). Between our thin slabs of one compound, the distance of the substrate's own lines from each other varies by up to about 0.4 eV (0.7 in SrTiO₃). No shift of a surface species from a free molecule was checked against measurements, and such a one also has the error of the face's vacuum level. The lines are for this coverage, and include the field of the species in the other cells. In three PBEsol tests outside metals, a quarter of the coverage moved a line by 0.14 to 0.37 eV, or 14 to 27% of the species' change to the vacuum level. A line also depends on its structure: bonds 0.02 Å shorter moved one molecule's Hf 4f by 0.22 eV.", "substrate": {"about": "Its own lines are of a hole on one atom near the clean slab's middle, which is only 4 Å under its outermost atoms, moved by their initial-state shifts to the mean of that element's atoms there.", "binding_energy_eV": {"Hf 4f7/2": {"r²SCAN": 21.57, "HSE06": 21.54, "PBEsol": 21.24}, "O 1s": {"r²SCAN": 535.48, "HSE06": 535.48, "PBEsol": 535.65}}, "standard_deviation_of_those_atoms'_levels_in_r²SCAN_eV": {"Hf": 0.1, "O": 0.33}, "electronic_permittivity_in_the_slab's_middle_in_r²SCAN": 4.5, "change_of_the_vacuum_level_from_the_clean_face's_in_r²SCAN_eV": 0.18}, "lines": [{"line": "S 2p3/2", "atom": "S1", "which_is": "S in F3S, bonded to 3 F, and to O of the surface", "atoms_like_it_with_itself": 1, "bond_lengths_ang": {"F": [1.56, 1.82, 1.86], "surface O": [1.53]}, "doubt": "Its energy was slow to settle, probably as electrons drifted into a level that the hole pulls down. So every functional's value may include some or all of that transfer, and a measured line may be split, or lie higher. ", "binding_energy_eV": {"r²SCAN": 174.6, "HSE06": 175.11, "PBEsol": 174.23}, "shifts": [{"from": "free SF4's S bonded to 4 F", "eV": {"r²SCAN": -2.81, "HSE06": -2.65, "PBEsol": -2.82}, "initial-state_part_in_r²SCAN_eV": -0.57, "final-state_part_in_r²SCAN_eV": -2.24}], "in_r²SCAN": {"bader_charge_without_and_with_the_hole_e": [2.47, 2.0], "species'_gain_of_bader_electrons_with_the_hole": 0.83, "correction_for_the_hole's_images_already_included_eV": 2.43}}, {"line": "F 1s", "atom": "F2", "which_is": "F, bonded to Hf of the surface", "atoms_like_it_with_itself": 1, "bond_lengths_ang": {"surface Hf": [1.92]}, "height_over_the_clean_face's_outermost_heavy_atom_ang": 0.6, "binding_energy_eV": {"r²SCAN": 689.34, "HSE06": 689.26, "PBEsol": 689.36}, "shifts": [{"from": "free SF4's F bonded to S (the mean of 4 such atoms, at 693.94 eV in r²SCAN, which lie from 692.80 to 695.08)", "eV": {"r²SCAN": -4.6, "HSE06": -4.66, "PBEsol": -4.52}, "initial-state_part_in_r²SCAN_eV": -2.84, "final-state_part_in_r²SCAN_eV": -1.76}], "in_r²SCAN": {"bader_charge_without_and_with_the_hole_e": [-0.71, 0.03], "species'_gain_of_bader_electrons_with_the_hole": 0.23, "correction_for_the_hole's_images_already_included_eV": 2.36}}, {"line": "F 1s", "atom": "F3", "which_is": "F in F3S, bonded to S, and to Hf of the surface", "atoms_like_it_with_itself": 1, "bond_lengths_ang": {"S": [1.86], "surface Hf": [2.26]}, "height_over_the_clean_face's_outermost_heavy_atom_ang": 1.1, "binding_energy_eV": {"r²SCAN": 690.67, "HSE06": 690.61, "PBEsol": 690.65}, "shifts": [{"from": "free SF4's F bonded to S (the mean of 4 such atoms, at 693.94 eV in r²SCAN, which lie from 692.80 to 695.08)", "eV": {"HSE06": -3.32, "PBEsol": -3.23}, "initial-state_part_in_r²SCAN_eV": -1.06, "final-state_part_in_r²SCAN_eV": -2.21}], "in_r²SCAN": {"bader_charge_without_and_with_the_hole_e": [-0.66, 0.01], "species'_gain_of_bader_electrons_with_the_hole": 0.26, "correction_for_the_hole's_images_already_included_eV": 2.46}}, {"line": "F 1s", "atom": "F4", "which_is": "F in F3S, bonded to S, and to Hf of the surface", "atoms_like_it_with_itself": 1, "bond_lengths_ang": {"S": [1.82], "surface Hf": [2.25]}, "binding_energy_eV": {"r²SCAN": 691.14, "HSE06": 691.08, "PBEsol": 691.1}, "shifts": [{"from": "free SF4's F bonded to S (the mean of 4 such atoms, at 693.94 eV in r²SCAN, which lie from 692.80 to 695.08)", "eV": {"HSE06": -2.84, "PBEsol": -2.78}, "initial-state_part_in_r²SCAN_eV": -0.61, "final-state_part_in_r²SCAN_eV": -2.19}], "in_r²SCAN": {"bader_charge_without_and_with_the_hole_e": [-0.63, 0.02], "species'_gain_of_bader_electrons_with_the_hole": 0.27, "correction_for_the_hole's_images_already_included_eV": 2.48}}, {"line": "F 1s", "atom": "F5", "which_is": "F in F3S, bonded to S", "atoms_like_it_with_itself": 1, "bond_lengths_ang": {"S": [1.56]}, "height_over_the_clean_face's_outermost_heavy_atom_ang": 2.2, "binding_energy_eV": {"r²SCAN": 692.74, "HSE06": 692.78, "PBEsol": 692.63}, "shifts": [{"from": "free SF4's F bonded to S (the mean of 4 such atoms, at 693.94 eV in r²SCAN, which lie from 692.80 to 695.08)", "eV": {"HSE06": -1.14, "PBEsol": -1.26}, "initial-state_part_in_r²SCAN_eV": 0.59, "final-state_part_in_r²SCAN_eV": -1.79}], "in_r²SCAN": {"bader_charge_without_and_with_the_hole_e": [-0.66, 0.04], "species'_gain_of_bader_electrons_with_the_hole": 0.38, "correction_for_the_hole's_images_already_included_eV": 2.56}}, {"line": "Hf 4f7/2", "atom": "Hf6", "which_is": "surface Hf bonded to 6 O, and to F of the species", "atoms_like_it_with_itself": 3, "bond_lengths_ang": {"O": [1.99, 2.02, 2.03, 2.19, 2.2, 2.53], "species F": [2.25]}, "height_over_the_clean_face's_outermost_heavy_atom_ang": -0.9, "binding_energy_eV": {"r²SCAN": 21.69, "HSE06": 21.67, "PBEsol": 21.37}, "shifts": [{"from": "the substrate's own line", "eV": {"r²SCAN": 0.12, "HSE06": 0.14, "PBEsol": 0.13}, "initial-state_part_in_r²SCAN_eV": -0.07, "final-state_part_in_r²SCAN_eV": 0.19}], "in_r²SCAN": {"bader_charge_without_and_with_the_hole_e": [2.63, 2.78], "range_of_the_like_atoms'_initial-state_shifts_from_this_one_eV": [-0.12, 0.21], "correction_for_the_hole's_images_already_included_eV": 2.22}}, {"line": "O 1s", "atom": "O7", "which_is": "surface O bonded to 3 Hf, and to S of the species", "atoms_like_it_with_itself": 1, "bond_lengths_ang": {"Hf": [2.28, 2.53, 2.71], "species S": [1.53]}, "height_over_the_clean_face's_outermost_heavy_atom_ang": -0.2, "binding_energy_eV": {"r²SCAN": 538.65, "HSE06": 538.71, "PBEsol": 538.6}, "shifts": [{"from": "the substrate's own line", "eV": {"r²SCAN": 3.17, "HSE06": 3.23, "PBEsol": 2.95}, "initial-state_part_in_r²SCAN_eV": 2.27, "final-state_part_in_r²SCAN_eV": 0.9}], "in_r²SCAN": {"bader_charge_without_and_with_the_hole_e": [-1.35, -0.8], "correction_for_the_hole's_images_already_included_eV": 2.38}}], "agreement_of_the_functionals": {"shifts_whose_sign_they_agree_on": 7, "shifts_whose_sign_they_disagree_on": 0, "their_mean_span": "0.12 eV, or 5% of the shifts' mean size"}, "clean_face's_top_atoms'_binding_energies_in_r²SCAN_eV": ["O bonded to 2 Hf, 0.0 Å deep: 534.35", "Hf bonded to 6 O, 1.4 Å deep: 21.67", "O bonded to 3 Hf, 0.5 Å deep: 535.17", "Hf bonded to 7 O, 1.4 Å deep: 21.33", "O bonded to 4 Hf, 2.2 Å deep: 535.37", "O bonded to 3 Hf, 1.0 Å deep: 535.04", "O bonded to 3 Hf, 2.5 Å deep: 535.28"], "structure": {"about": "In Å, with z along the outward normal. The atoms with lines are numbered, and the rest of the species and the slab's nearest atoms follow.", "cell_ang": [[11.87, 0.0, 0.0], [-4.945, 11.033, 0.0], [0.0, 0.0, 21.0]], "atoms": ["S1 0.00 0.00 0.00", "F2 -2.94 0.90 -0.61", "F3 0.15 -1.85 -0.12", "F4 -0.38 1.78 0.00", "F5 -1.23 -0.24 0.94", "Hf6 0.32 2.19 -2.10", "O7 -0.59 -0.06 -1.40", "Hf -2.99 0.58 -2.50", "O 1.56 3.75 -2.16", "O 1.81 1.13 -1.24", "O 1.16 1.26 -3.69", "O -0.86 3.99 -1.73", "O -1.56 1.97 -3.20", "Hf -0.29 -2.13 -2.32", "O -2.27 -1.37 -3.02", "O -4.07 2.37 -2.66", "O 1.68 -1.40 -2.42", "O -4.89 0.00 -2.42", "O -1.56 -3.61 -1.68", "O 0.91 -3.78 -2.19", "Hf 2.84 0.29 -2.71", "Hf 0.31 5.51 -2.41", "Hf -2.75 3.97 -2.67"]}, "run_times": ["the ground state of a slab in VASP, in PBEsol and then r²SCAN and then HSE06, with its answer to a field (113 atoms): 3,137 s on 16 vCPUs (Intel Xeon).", "a core hole of a slab in VASP, in PBEsol and then r²SCAN and then HSE06, 7 runs (113 atoms): 1,923 to 2,432 s each on 16 vCPUs (AMD EPYC, Intel Xeon)."]}